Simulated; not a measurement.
{"formula": "CaMoO4", "space_group": "I4_1/a", "property": "the gap's shift by zero-point motion and by warming, and its slope", "method": {"name": "the gap with temperature, starting from the crystal as relaxed in r²SCAN", "program": "VASP 6.6.1; our DFT code; the learned potential PET-OMAD; the learned potential PET-MAD", "settings": {"functional": "r2SCAN"}, "run_in": "r²SCAN", "by_quantity": ["band gap: r²SCAN's gap plus its shift to 300 K, by r²SCAN's harmonic phonons, and in part a learned potential's expansion of a structure that it relaxed and DFT didn't", "slope of the gap with temperature, zero-point shift of the gap: r²SCAN's harmonic phonons, and in part a learned potential's expansion of a structure that it relaxed and DFT didn't"], "in_general": "Second-order perturbation theory (Allen, Heine and Cardona, non-adiabatic) shifts the ground state's band edges by PBEsol's or r²SCAN's harmonic phonons, corrected for long polar waves. Thermal expansion comes from a learned potential, which relaxes the crystal itself, and its effect from the ground state's method. Anharmonicity, spin–orbit coupling and excitons are omitted. PBE's zero-point shifts mostly lie within 25% of measured ones (Miglio and others, 2020), and slopes are usually too gentle. A run that names no functional takes r²SCAN where the tool allows that for the crystal, and otherwise PBEsol. In our tests on 15 crystals, r²SCAN's zero-point shifts were 40% over measured ones at the median. PBEsol's shifts are ABINIT's or Quantum ESPRESSO 7.5's, with our own pseudopotentials. r²SCAN's are VASP's, from displaced supercells. Our scripts join the sums and work out α, the expansion, supercells' force constants and, outside ABINIT, the longest waves."}, "caution": "Some of these results are doubtful; see the notes after them.", "values": {"zero-point_shift_of_the_gap_with_r²SCAN's_phonons_in_meV": -630, "shift_of_the_gap_at_300_K_from_the_static_crystal's_with_r²SCAN's_phonons_in_meV": -764, "change_of_the_gap_with_temperature_near_300_K_with_r²SCAN's_phonons_in_meV/K": -0.864, "change_of_the_gap_with_temperature_near_300_K_at_a_fixed_lattice_with_r²SCAN's_phonons_in_meV/K": -0.901, "zero-point_shift_of_the_gap_at_a_fixed_lattice_with_r²SCAN's_phonons_in_meV": -636, "shift_of_the_gap_at_300_K_at_a_fixed_lattice_with_r²SCAN's_phonons_in_meV": -777, "band_gap_at_300_K_with_r²SCAN's_phonons_in_eV": 3.04, "Fröhlich_coupling_α_of_the_more_strongly_coupled_carrier_with_r²SCAN's_phonons": 4.7}, "structure": {"origin_choice": 2, "cell": {"a": 5.226, "c": 11.383}, "sites": [["Ca", "4a", 0, 0.25, 0.125], ["Mo", "4b", 0, 0.25, 0.625], ["O", "16f", 0.1506, 0.0075, 0.7097]], "relaxed_in": "r²SCAN", "starting_structure": "a measured one from the Crystallography Open Database"}, "notes_on_the_results": {"notes": ["The gap with temperature, by the non-adiabatic theory of Allen, Heine and Cardona in VASP, with r²SCAN's electrons and harmonic phonons in the ground state's own cell. Between the ground state's band edges this calculation has a gap of 3.76 eV.", "At a fixed lattice, zero-point motion moves the valence edge (at Γ) by +305 meV and the conduction edge (at Γ) by −331, and so the gap by −636. At 300 K these are +379, −398 and −777 meV.", "For comparison, the long-range field of polar phonons alone would bind a hole by 280 meV (α = 4.6, with ⟨√m⟩² = 3 electron masses), and an electron by 281 meV (α = 4.7, with ⟨√m⟩² = 3 electron masses). That is Fröhlich's αħω, with ε∞ = 3.7, ε₀ = 10.9 and a mean polar phonon of 60 meV. The Born charges and ε∞ are by perturbation theory in our DFT code, with r²SCAN.", "The phonons' mean energy is 47 meV. The atoms' root mean square displacements along one axis at 0 and 300 K are, in pm: O 6.0 and 9.7; Ca 4.8 and 8.4; Mo 3.5 and 7.5.", "The thermal expansion is by the quasi-harmonic approximation to first order, in the learned potential PET-OMAD, on a structure that the potential relaxed and DFT didn't. Put on the ground state's own cell, it changes the volume by +0.95% at 0 K and +1.89% at 300 K, by which temperature it has changed a by +0.49% and c by +0.90%. In r²SCAN that moves the gap by +7 and +14 meV, with a slope of +0.037 meV/K near 300 K. A second learned potential, PET-MAD, gives its own expansion, likewise of a structure that it relaxed, by which the gap in r²SCAN moves by +4 and +7 meV, with a slope of +0.017 meV/K. Such potentials' expansions are typically 10 to 20% off measurement, and they often err on which axis expands more.", "In all, the gap lies −630 meV from the static crystal's at 0 K, and −764 meV at 300 K. Near 300 K it changes by −0.864 meV/K: −0.901 by vibrations and +0.037 by expansion. With r²SCAN's static gap of 3.80 eV, that leaves 3.04 eV at 300 K.", "The phonons were calculated in one supercell, of 96 atoms and with one wave vector for its electrons, and interpolated to a mesh of 14×14×14, with a correction for longer polar waves. Halving that mesh moves the shifts at 0 and 300 K by 6 and 16 meV, and the slope by 0.06 meV/K. The sum's broadening, of 20 meV, makes the polar phonons' part of the slope a tenth or two too steep."], "on_the_method": {"caveats": ["A second learned potential, PET-MAD, gives its own expansion, likewise of a structure that it relaxed, by which the gap in r²SCAN moves by +4 and +7 meV, with a slope of +0.017 meV/K. Such potentials' expansions are typically 10 to 20% off measurement, and they often err on which axis expands more."]}}, "run_times": {"this_calculation": ["Our DFT code, r²SCAN single point, 8 runs (12 atoms): from 3 s (75 k-points) to 8 s (245 k-points) on 4 vCPUs (Intel Xeon), summing to 53 s.", "Our DFT code, r²SCAN DFPT permittivity and Born charges with their ground state (12 atoms, 75 k-points): 57 s on 16 vCPUs (Intel Xeon).", "The learned potential PET-OMAD, relaxation, and quasi-harmonic phonons in supercells (12-atom unit cell): 95 s on 4 vCPUs (AMD EPYC).", "Our DFT code, r²SCAN single point with band energies, 7 runs (12 atoms, 75 k-points, bands at 24 k-points): 4 to 5 s each on 4 vCPUs (Intel Xeon), summing to 30 s.", "The learned potential PET-MAD, relaxation, and quasi-harmonic phonons in supercells (12-atom unit cell): 2.2 min on 4 vCPUs (AMD EPYC)."]}}